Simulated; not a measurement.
{"formula": "Sc6InBi", "space_group": "P4/mmm", "property": "orbital make-up of the electronic states", "method": {"name": "r²SCAN, with Löwdin's projections of the states", "program": "our DFT code", "known_error": "In our tests on 61 crystals, our DFT code and VASP agreed within 0.05 eV on a centre and 1 point on a share nine times in ten, but another choice of orbitals often changes a share by 10 to 60% of itself, and typically moves a centre by 0.1 eV, or by 0.3 for an early metal's d and 0.7 for a metal's p."}, "notes": ["Our DFT code projects the states on free atoms' orbitals, made orthogonal by Löwdin's method, and our own script averages over energy, so counts and shares are approximate.", "A shell's centre is the mean energy of the middle 80% of its filled states, over all its element's atoms, and its marks are the means around their 10% and 90% points. Its count includes its share of the bonds, so a formally empty shell has one too.", "Energies are from the Fermi level, and states are counted down to −17 eV. A shell may have gaps between its marks, so its centre is a mean and needn't be a level. Weight in a distant band can pull a mark far out, and the centre too.", "Densities of states are of both spins, and are converged to about 5%, except beside narrow peaks and in dips. Those at the Fermi level are averaged over about 0.1 eV, so beside a steep edge they take in its tail.", "The rest of the states lies in shells that aren't named, such as most elements' outer s, or in no orbital, as between the atoms. Most metals' empty p shells aren't projected on, so their neighbours' counts and shares take in part of that weight.", "The d shell of Sc is wide enough to take in part of the neighbours' states, so its weight in the filled states and at the Fermi level can be too high.", "These states are calculated without spin–orbit coupling, which would split Bi 6p and In 5p.", "The remaining notes are on the crystal's structure and ground state.", "r²SCAN can give a metal moments that are too large, or that the real one lacks, and can choose the wrong order."], "structure": {"cell": {"a": 4.556, "c": 9.103}, "sites": [["Sc", "1a", 0, 0, 0], ["Sc", "1b", 0, 0, 0.5], ["Sc", "4i", 0, 0.5, 0.2431], ["In", "1c", 0.5, 0.5, 0], ["Bi", "1d", 0.5, 0.5, 0.5]], "relaxed_in": "r²SCAN", "starting_structure": "a calculated one from the Alexandria database"}, "values": {"filled_shells": {"Sc 3d": {"electrons_per_atom": 1.9, "centre_eV": -1.2, "lower_mark_eV": -3.6, "upper_mark_eV": -0.2}, "In 5s": {"electrons_per_atom": 1.2, "centre_eV": -5.93, "lower_mark_eV": -6.8, "upper_mark_eV": -3.6}, "In 5p": {"electrons_per_atom": 3.0, "centre_eV": -1.91, "lower_mark_eV": -3.7, "upper_mark_eV": -0.7}, "Bi 6s": {"electrons_per_atom": 1.7, "centre_eV": -11.82, "lower_mark_eV": -12.1, "upper_mark_eV": -10.5}, "Bi 6p": {"electrons_per_atom": 4.0, "centre_eV": -3.57, "lower_mark_eV": -4.8, "upper_mark_eV": -2.0}}, "states_at_the_fermi_level_per_eV_per_atom": 0.68, "mean_states_per_eV_per_atom_in_ranges_from_the_fermi_level": {"−1.5 to 0 eV": 0.88, "−0.3 to 0 eV": 0.69, "0 to 0.3 eV": 0.76, "0 to 1.5 eV": 1.1}, "shares_at_the_fermi_level_percent": {"Sc 3d": 83, "In 5p": 4, "Bi 6p": 2, "the rest": 10}, "states_at_the_fermi_level_per_eV_per_atom_of_its_element": {"Sc 3d": 0.75, "In 5s": 0.006, "In 5p": 0.24, "Bi 6s": 0.006, "Bi 6p": 0.11}}, "ground_state": {"method": "r²SCAN", "program": "our DFT code", "energy_above_hull_meV_per_atom": 49, "magnetic_order": "ferromagnetic"}, "notes_on_the_results": {"notes": ["Within 1.5 eV of the Fermi level the density of states, per eV and atom and averaged over about 0.1 eV, is highest (1.43) at +0.60 eV. Within 1.5 eV of the Fermi level it is lowest (0.67) at −0.15 eV."]}, "run_times": {"this_property": ["Our DFT code, r²SCAN single point with density of states (8 atoms, 256 k-points, 1,800-point k-mesh for the density of states, spin-polarised): 33 s on 16 vCPUs (AMD EPYC)."]}}